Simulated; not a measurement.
{"material": "ZrO2 with Ge on 6.25% of the cation sites and Sn on 6.25% of the cation sites, stress-free", "series": ["Fluorite oxides with 2 Ge on cation sites and 2 Sn on cation sites, in a cell of 32 formula units, stress-free: the host changes", "ZrO2 with 2 Ge on cation sites and 2 X on cation sites, in a cell of 32 formula units, stress-free: the element X changes", "ZrO2 with n Ge on cation sites and n Sn on cation sites, in a cell of 32 formula units, stress-free: the number n changes"], "method": "Plane-wave PAW DFT in our DFT code, with static nuclei, in a neutral periodic cell of 32 formula units, Zr28Ge2Sn2O64. Structures were searched with the learned potential PET-MAD, which also proposed the steps, and relaxed on r²SCAN+rVV10's forces at the k-point (¼, ¼, ¼). Values in r²SCAN, PBEsol and LDA are each relaxed again in that functional, on its own lattice, and HSE06's are single points on the r²SCAN+rVV10 structures. Energies, gaps and charges are taken on four k-points that include Γ, after a search for lower electronic states, which also tries spin in the main method, and in the others if the gap is narrow. A gap is between the last filled and the first empty level there, a defect's included. The smooth cutoff is centred at 570 eV, or 510 eV in HSE06. The cell's edges are free and its angles held. The polar phase's long axis is a, its polar and spacer layers alternate along b, and its polar axis is c. Space groups are those of the pure oxides. The starting state was tested for a plateau by relaxing its atoms further, towards 0.001 eV/Å, and then its cell if they moved, and any fall of over 0.5 meV per formula unit was kept. The reversed states and any minimum on a route weren't tested so. The cations are in one fixed quasi-random arrangement. Coordinations are Hoppe's effective ones, with their weighted bond lengths. The dopants' and vacancies' sites aren't searched again in the reversed state, so it can differ in energy. Uniform reversal is a climbing elastic band on which the rows of anions along c are held in step, as is the ions' net shift along a and b. The atoms are otherwise free. A barrier is its top over the starting state. That top wasn't tested for a second unstable direction, so a lower way may lie beside it. The polarisation is half the charge that a reversal moves along c, by Berry phases. Those phases, and the images' and the reversed state's energies, are at (¼, ¼, ¼). The steepest slope is the field along c at which the band's own path would run downhill throughout. Nothing is relaxed in a field, so it only estimates the intrinsic coercive field. Real films switch by nuclei and moving walls, at lower fields. The free path holds no atoms, and its barrier depends on the cell's size. It was searched with PET-MAD, on which its way between the saddles rests. The other methods have only the saddle that is highest in the main one.", "known_errors": ["The checks against measurements give mean differences, for r²SCAN+rVV10 unless another method is named. Our marks were set beforehand. A value's is in brackets, and changes between compositions or stresses have to be within 50% of their size, with 80% going the right way.", "The polarisation by the tetragonal route, against spontaneous ones inferred from Y-doped HfO2 films: 12% off on 3 values (mark 20%). This met our marks.", "That polarisation, against √3 times the remanent one of (111) HfO2 films with Ce, Y or Zr: 2.1 times as large on 5 values (mark 20%); the changes are 46% off; 2 of 2 go the right way. This missed our marks. A remanent value counts only the part of a film that is polar and switches.", "The steepest slope of a uniform reversal's energy against its polarisation, on the route where it's least, against the coercive fields along c of (111) HfO2 films with Ce, Y or Zr: 7.7 times as large on 5 values (mark 50%). This missed our marks. Films switch by nuclei and moving walls.", "Barriers have no measured values. Other dopants weren't checked, nor the effects of vacancies or strain.", "VASP's r²SCAN+rVV10 differs by 4% on 22 barriers (of 74 meV per formula unit on average).", "In undoped crystals, on 24 barriers (of 106 meV per formula unit on average), the differences from the RPA are 5% for r²SCAN+rVV10, 7% for r²SCAN, 5% for PBEsol, 9% for LDA and 12% for HSE06.", "The free path is searched twice, the second time harder, and the lower sound one is kept. ", "Our DFT code warns that the Berry phases' mesh is coarse, but 2×2×4 k-points changed 15 polarisations by 0.3% at most.", "Another quasi-random arrangement of the dopants changed 48 uniform barriers by 11% on average, and 37 meV per formula unit at most."], "doubts": ["Some of these results are doubtful; see the notes after them."], "starting_state": {"r²SCAN+rVV10": {"a_b_c_A": [5.317, 5.034, 5.074], "volume_per_cation_site_A3": 33.96, "by_element": {"Ge": {"coordination": 5.6, "bond_A": 1.917, "bader_charge_e": 2.52}, "Zr": {"coordination": 6.4, "bond_A": 2.131, "bader_charge_e": 2.69}, "Sn": {"coordination": 6.0, "bond_A": 2.078, "bader_charge_e": 2.6}, "O": {"coordination": 3.1, "bond_A": 2.108, "bader_charge_e": -1.34}}, "mean_anion_shifts_from_fluorite_A": {"tetragonal_along_a": 0.395, "polar_along_c": 0.205, "antipolar_along_c": 0.253}}, "gap_eV": {"r²SCAN+rVV10": 4.35, "HSE06": 5.45}}, "uniform_reversal": {"by the tetragonal structure": {"motion": "The threefold oxygens go back through their fluorite sites, and the same layers end polar.", "barrier_meV_per_formula_unit": {"r²SCAN+rVV10": 17.9, "r²SCAN": 17.3, "PBEsol": 18.2, "LDA": 18.1, "HSE06": 18.1}, "polarisation_uC_per_cm2": {"r²SCAN+rVV10": 39.2, "r²SCAN": 34.9, "PBEsol": 41.5, "LDA": 45.1}, "steepest_slope_as_a_field_there_and_back_MV_per_cm": {"r²SCAN+rVV10": [11.7, 8.0], "r²SCAN": [11.3, 7.0], "PBEsol": [9.9, 6.7], "LDA": [11.9, 10.4]}, "reversed_state's_energy_meV_per_formula_unit": {"r²SCAN+rVV10": 8.2, "r²SCAN": 9.7, "PBEsol": 6.5, "LDA": 5.7}, "r²SCAN+rVV10": {"tetragonal_minimum": "yes", "note": "A structure on the way lies below both polar states, so they're only metastable against it.", "anions'_mean_travel_against_the_cations_A": 0.429, "effective_charge_of_an_anion_over_that_travel_e": -1.93, "images": {"charge_switched_uC_per_cm2": [0.0, 5.5, 11.0, 16.4, 22.3, 29.2, 37.5, 45.7, 52.7, 59.1, 64.3, 72.2, 78.4], "energy_meV_per_formula_unit": [0.0, 2.6, 5.3, 2.1, -6.7, -17.5, -22.8, -13.9, 2.9, 14.8, 18.2, 12.6, 8.2], "largest_force_left_eV_per_A": 0.04}}, "top": {"r²SCAN+rVV10": {"a_b_c_A": [5.298, 5.059, 5.069], "volume_per_cation_site_A3": 33.96, "by_element": {"Ge": {"coordination": 4.4, "bond_A": 1.851, "bader_charge_e": 2.49}, "Zr": {"coordination": 6.2, "bond_A": 2.125, "bader_charge_e": 2.69}, "Sn": {"coordination": 5.7, "bond_A": 2.085, "bader_charge_e": 2.59}, "O": {"coordination": 3.0, "bond_A": 2.097, "bader_charge_e": -1.34}}, "mean_anion_shifts_from_fluorite_A": {"tetragonal_along_a": 0.365, "polar_along_c": -0.143, "antipolar_along_c": -0.153}}, "gap_eV": {"r²SCAN+rVV10": 4.16, "HSE06": 5.26}}}, "with the layers changing roles": {"motion": "The spacer layers turn polar as the polar ones turn into spacers. Halfway is the Pbcn structure, or the tetragonal one where the antipolar shift vanishes.", "barrier_meV_per_formula_unit": {"r²SCAN+rVV10": 8.1, "r²SCAN": 6.0, "PBEsol": 11.3, "LDA": 10.4, "HSE06": 8.0}, "polarisation_uC_per_cm2": {"r²SCAN+rVV10": 37.1, "r²SCAN": 33.3, "PBEsol": 39.8, "LDA": 43.1}, "steepest_slope_as_a_field_there_and_back_MV_per_cm": {"r²SCAN": [3.0, 3.4], "PBEsol": [4.5, 4.2], "LDA": [4.5, 6.0]}, "reversed_state's_energy_meV_per_formula_unit": {"r²SCAN+rVV10": -5.6, "r²SCAN": -5.6, "PBEsol": -4.8, "LDA": -4.1}, "no_field": "In r²SCAN+rVV10 the band takes another way, or is too irregular for one.", "antipolar_shift_near_halfway_A": {"r²SCAN+rVV10": 0.07, "r²SCAN": 0.08, "PBEsol": 0.05, "LDA": 0.03}, "r²SCAN+rVV10": {"anions'_mean_travel_against_the_cations_A": 0.406, "effective_charge_of_an_anion_over_that_travel_e": -1.94, "images": {"charge_switched_uC_per_cm2": [0.0, 8.1, 16.3, 33.9, 46.5, 52.6, 50.6, 51.5, 53.9, 60.9, 66.2, 71.3, 74.2], "energy_meV_per_formula_unit": [0.0, 4.3, 8.1, -3.8, -4.6, 1.8, -2.6, -3.3, -1.4, 0.1, -1.7, -4.7, -5.6], "largest_force_left_eV_per_A": 0.07}}, "top": {"r²SCAN+rVV10": {"a_b_c_A": [5.302, 5.056, 5.072], "volume_per_cation_site_A3": 33.98, "by_element": {"Ge": {"coordination": 4.7, "bond_A": 1.867, "bader_charge_e": 2.51}, "Zr": {"coordination": 6.1, "bond_A": 2.125, "bader_charge_e": 2.69}, "Sn": {"coordination": 5.8, "bond_A": 2.07, "bader_charge_e": 2.6}, "O": {"coordination": 3.0, "bond_A": 2.097, "bader_charge_e": -1.34}}, "mean_anion_shifts_from_fluorite_A": {"tetragonal_along_a": 0.365, "polar_along_c": 0.111, "antipolar_along_c": 0.154}}, "gap_eV": {"r²SCAN+rVV10": 4.37, "HSE06": 5.47}}}, "across the cation planes": {"motion": "The threefold oxygens go on through a plane of cations, by the Pbcm structure. That moves charge the opposite way to the other two routes.", "barrier_meV_per_formula_unit": {"r²SCAN+rVV10": 144.1, "r²SCAN": 163.8, "PBEsol": 142.9, "LDA": 133.1, "HSE06": 186.9}, "polarisation_uC_per_cm2": {"r²SCAN+rVV10": 81.8, "r²SCAN": 84.9, "PBEsol": 79.8, "LDA": 78.4}, "steepest_slope_as_a_field_there_and_back_MV_per_cm": {"r²SCAN+rVV10": [15.9, 16.3], "r²SCAN": [16.7, 17.3], "PBEsol": [15.8, 16.5], "LDA": [15.9, 16.5]}, "reversed_state's_energy_meV_per_formula_unit": {"r²SCAN+rVV10": 0.1, "r²SCAN": 0.5, "PBEsol": 0.1, "LDA": 0.1}, "r²SCAN+rVV10": {"anions'_mean_travel_against_the_cations_A": 0.853, "effective_charge_of_an_anion_over_that_travel_e": -2.03, "images": {"charge_switched_uC_per_cm2": [0.0, 10.1, 21.8, 39.0, 59.5, 82.0, 104.1, 124.4, 142.3, 154.1, 163.5], "energy_meV_per_formula_unit": [0.0, 8.0, 36.7, 88.4, 122.5, 144.2, 126.2, 91.8, 38.3, 7.6, 0.1], "largest_force_left_eV_per_A": 0.03}}, "top": {"r²SCAN+rVV10": {"a_b_c_A": [5.261, 4.976, 4.992], "volume_per_cation_site_A3": 32.67, "by_element": {"Ge": {"coordination": 5.7, "bond_A": 1.945, "bader_charge_e": 2.48}, "Zr": {"coordination": 6.3, "bond_A": 2.133, "bader_charge_e": 2.68}, "Sn": {"coordination": 5.9, "bond_A": 2.076, "bader_charge_e": 2.58}, "O": {"coordination": 3.1, "bond_A": 2.1, "bader_charge_e": -1.33}}, "mean_anion_shifts_from_fluorite_A": {"tetragonal_along_a": 0.367, "polar_along_c": 0.622, "antipolar_along_c": 0.622}}, "gap_eV": {"r²SCAN+rVV10": 3.97, "HSE06": 5.1}}}}, "easiest_uniform_route": {"r²SCAN+rVV10": "with the layers changing roles", "r²SCAN": "with the layers changing roles", "PBEsol": "with the layers changing roles", "HSE06": "with the layers changing roles"}, "lowest_free_path_found": {"search": "PET-MAD relaxed 14 paths, towards 3 reversed states. The one that was kept, by its r²SCAN+rVV10 top, began as the route with the layers changing roles, taken as a moving front. It has 2 high summits in PET-MAD, of which r²SCAN+rVV10 refined 1.", "barrier_meV_per_formula_unit": {"r²SCAN+rVV10": 2.0, "r²SCAN": 0.9, "PBEsol": 3.4, "LDA": 4.5}, "PET-MAD": {"deepest_well_on_the_way_under_both_polar_states_meV_per_formula_unit": 12}, "r²SCAN+rVV10": {"barrier_eV_per_cell": 0.06, "barrier_over_the_lowest_uniform_one": 0.25, "rows_of_oxygen_at_the_top": {"under a fifth of the way": 14, "on their way": 2, "over four fifths of the way": 0}}, "top": {"r²SCAN+rVV10": {"a_b_c_A": [5.321, 5.043, 5.077], "volume_per_cation_site_A3": 34.06, "by_element": {"Ge": {"coordination": 5.0, "bond_A": 1.878, "bader_charge_e": 2.52}, "Zr": {"coordination": 6.2, "bond_A": 2.127, "bader_charge_e": 2.69}, "Sn": {"coordination": 5.9, "bond_A": 2.069, "bader_charge_e": 2.6}, "O": {"coordination": 3.0, "bond_A": 2.101, "bader_charge_e": -1.34}}, "mean_anion_shifts_from_fluorite_A": {"tetragonal_along_a": 0.39, "polar_along_c": 0.168, "antipolar_along_c": 0.217}}, "gap_eV": {"r²SCAN+rVV10": 4.41, "HSE06": 5.52}}}, "changes": {"from": "ZrO2, stress-free", "the barrier to uniform reversal by the tetragonal structure, in meV per formula unit": {"r²SCAN+rVV10": -24.3, "r²SCAN": -23.5, "PBEsol": -23.3, "LDA": -20.9, "HSE06": -23.0, "methods_agree_on_the_sign": "yes"}, "the barrier to uniform reversal with the layers changing roles, in meV per formula unit": "Not compared, as the two cases' bands pass by different structures halfway.", "the barrier to uniform reversal across the cation planes, in meV per formula unit": {"r²SCAN+rVV10": 15.0, "r²SCAN": 21.4, "PBEsol": 8.1, "LDA": 2.4, "HSE06": 23.1, "methods_agree_on_the_sign": "yes"}, "the barrier on the lowest free path found, in meV per formula unit": {"r²SCAN+rVV10": -40.2, "r²SCAN": -39.9, "PBEsol": -38.2, "LDA": -33.8, "methods_agree_on_the_sign": "yes", "note": "The two paths lead to different reversed states, by different routes, which the methods can rank differently. The two paths differ in kind, as only one has its rows in step at its top."}, "the polarisation that reverses by the tetragonal structure, in μC/cm²": {"r²SCAN+rVV10": -14.5, "r²SCAN": -16.8, "PBEsol": -13.0, "LDA": -11.3, "methods_agree_on_the_sign": "yes"}, "the polarisation that reverses across the cation planes, in μC/cm²": {"r²SCAN+rVV10": 15.3, "r²SCAN": 17.1, "PBEsol": 13.6, "LDA": 12.3, "methods_agree_on_the_sign": "yes"}}, "r²SCAN+rVV10_structure_at_the_top_with_the_layers_changing_roles": {"cell_A": [[10.603, 0.0, 0.0], [0.0, 10.111, 0.0], [0.0, 0.0, 10.143]], "fractional_positions": {"Ge": "0.0161 0.9945 0.0071; 0.5276 0.5006 0.5183", "Zr": "0.0144 0.0069 0.5002; 0.9907 0.2359 0.2420; 0.9863 0.2397 0.7578; 0.0076 0.5054 0.0026; 0.0020 0.4998 0.5077; 0.9878 0.7503 0.2528; 0.9967 0.7544 0.7621; 0.2478 0.0151 0.2546; 0.2406 0.9995 0.7594; 0.2681 0.2596 0.0181; 0.2581 0.2499 0.5101; 0.2345 0.4982 0.7533; 0.2654 0.7461 0.0021; 0.2534 0.7442 0.4961; 0.5005 0.0064 0.0122; 0.5090 0.0006 0.5059; 0.5007 0.2648 0.2738; 0.4855 0.2450 0.7538; 0.5134 0.5108 0.0006; 0.4913 0.7417 0.2600; 0.7358 0.9981 0.2515; 0.7362 0.0050 0.7585; 0.7515 0.2481 0.0022; 0.7648 0.2373 0.4998; 0.7427 0.5004 0.2542; 0.7500 0.5052 0.7548; 0.7555 0.7528 0.0050; 0.7623 0.7497 0.5135", "Sn": "0.2233 0.5077 0.2591; 0.4786 0.7418 0.7473", "O": "0.1528 0.1440 0.1324; 0.1083 0.1398 0.3789; 0.1456 0.1345 0.6342; 0.0794 0.1086 0.8843; 0.0849 0.3947 0.1581; 0.1722 0.4004 0.4165; 0.0793 0.3895 0.6579; 0.1613 0.3832 0.9056; 0.1473 0.6428 0.1312; 0.0916 0.6336 0.3818; 0.1500 0.6327 0.6297; 0.1057 0.6290 0.8801; 0.0756 0.9060 0.1509; 0.1646 0.8942 0.3990; 0.0851 0.8931 0.6541; 0.1604 0.8817 0.9048; 0.4035 0.1356 0.1390; 0.3586 0.1294 0.3849; 0.3944 0.1047 0.6369; 0.3403 0.1210 0.8885; 0.3399 0.3797 0.1679; 0.4295 0.3761 0.4307; 0.3257 0.3461 0.6703; 0.4180 0.3629 0.9101; 0.4073 0.6373 0.1116; 0.3347 0.6357 0.3519; 0.4099 0.6054 0.6070; 0.3551 0.6186 0.8661; 0.3345 0.8792 0.1408; 0.4103 0.8653 0.4021; 0.3299 0.8474 0.6552; 0.4143 0.8664 0.8939; 0.6508 0.1327 0.1314; 0.6075 0.1250 0.3807; 0.6427 0.1312 0.6296; 0.5910 0.1393 0.8849; 0.5884 0.3931 0.1520; 0.6675 0.3753 0.3986; 0.5779 0.3941 0.6559; 0.6677 0.4026 0.9076; 0.6502 0.6350 0.1314; 0.5833 0.6063 0.3801; 0.6561 0.6143 0.6145; 0.6045 0.6455 0.8690; 0.5800 0.8917 0.1576; 0.6606 0.8780 0.4013; 0.5868 0.8768 0.6524; 0.6671 0.9052 0.9175; 0.9067 0.1018 0.1058; 0.8593 0.1103 0.3694; 0.8959 0.1131 0.6242; 0.8333 0.1408 0.8608; 0.8361 0.3479 0.1575; 0.9213 0.3516 0.4024; 0.8331 0.3593 0.6483; 0.9113 0.3702 0.8994; 0.8979 0.6095 0.1348; 0.8443 0.6143 0.3853; 0.9028 0.6200 0.6373; 0.8559 0.6295 0.8825; 0.8278 0.8468 0.1665; 0.9175 0.8563 0.4127; 0.8342 0.8564 0.6681; 0.9184 0.8785 0.9172"}}, "notes_on_the_results": {"doubts": ["In r²SCAN+rVV10 the band by the tetragonal structure passes through a structure 23 meV per formula unit below both polar states. The barrier that is given counts from the start, and the climb out of that structure is larger.", "In PET-MAD the free path passes through a structure 12 meV per formula unit below both polar states. The barrier that is given counts from the start, and the climb out of that structure is larger.", "The structure found as the free path's top lies no higher than an end of its path in HSE06 (-0.4 meV per formula unit), so it's no top there, and isn't given as a barrier."]}, "run_times": ["tighter r²SCAN+rVV10 relaxations of the phases in our DFT code, 12 runs (96 atoms): 48 to 78 s each on 8 vCPUs (AMD EPYC 9755).", "one route's r²SCAN+rVV10 relaxations and elastic bands in our DFT code, with starts and steps from PET-MAD, 3 runs (96 atoms): 620 to 1,455 s each on 8 vCPUs (AMD EPYC 9755).", "a search for paths with PET-MAD, and its r²SCAN+rVV10 saddles in our DFT code, 2 runs (96 atoms): 898 to 1,352 s each on 16 vCPUs (AMD EPYC 9755).", "r²SCAN+rVV10 single points in our DFT code, with a search for lower electronic states and Bader charges (96 atoms): 1,661 s on 8 vCPUs (AMD EPYC 9755).", "the phases, bands and saddle relaxed again in r²SCAN, in our DFT code, with steps from PET-MAD (96 atoms): 2,420 s on 8 vCPUs (AMD EPYC 9755).", "tighter r²SCAN relaxations of the phases in our DFT code (96 atoms): 293 s on 8 vCPUs (AMD EPYC 9755).", "r²SCAN single points in our DFT code, with a search for lower electronic states (96 atoms): 891 s on 8 vCPUs (AMD EPYC 9755).", "the phases, bands and saddle relaxed again in PBEsol, in our DFT code, with steps from PET-MAD (96 atoms): 1,458 s on 8 vCPUs (AMD EPYC 9755).", "tighter PBEsol relaxations of the phases in our DFT code (96 atoms): 162 s on 8 vCPUs (AMD EPYC 9755).", "PBEsol single points in our DFT code, with a search for lower electronic states (96 atoms): 220 s on 8 vCPUs (AMD EPYC 9755).", "the phases, bands and saddle relaxed again in LDA, in our DFT code, with steps from PET-MAD (96 atoms): 1,904 s on 8 vCPUs (AMD EPYC 9755).", "tighter LDA relaxations of the phases in our DFT code (96 atoms): 172 s on 8 vCPUs (AMD EPYC 9755).", "LDA single points in our DFT code, with a search for lower electronic states (96 atoms): 131 s on 8 vCPUs (AMD EPYC 9755).", "HSE06 single points in our DFT code, with a search for lower electronic states (96 atoms): 55 s on one H100.", "r²SCAN+rVV10 single points in our DFT code, with a search for lower electronic states and Berry phases (96 atoms): 4,005 s on 8 vCPUs (Intel Xeon 6975P-C).", "r²SCAN single points in our DFT code, with a search for lower electronic states and Berry phases (96 atoms): 2,040 s on 8 vCPUs (AMD EPYC 9755).", "PBEsol single points in our DFT code, with a search for lower electronic states and Berry phases (96 atoms): 436 s on 8 vCPUs (AMD EPYC 9755).", "LDA single points in our DFT code, with a search for lower electronic states and Berry phases (96 atoms): 475 s on 8 vCPUs (AMD EPYC 9755).", "r²SCAN+rVV10 single points in our DFT code, with a search for lower electronic states, 2 runs (96 atoms): 192 to 241 s each on 8 vCPUs (AMD EPYC 9755)."]}